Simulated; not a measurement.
{"formula": "Ti2S3", "space_group": "Cc", "property": "altermagnetism and spin splitting", "method": {"name": "r²SCAN", "program": "The DFT code and BoltzTraP2 26.3.1", "known_error": "Its classing of a given order agreed with a second analysis for all 137 antiferromagnets in our tests, and r²SCAN overstated the largest splitting by 40% in the one metal that we set against photoemission (Yang et al., arXiv:2405.12575)."}, "notes": ["In the calculated order, spins are parallel out to 3.51 Å, and opposed in all of the Ti2–Ti4 pairs at 4.56 Å and in all of the Ti1–Ti2 pairs at 4.56 Å. An element's sites are numbered as they come in the structure. The real crystal's pattern can be another.", "A mean splitting is over a k-mesh with points where symmetry allows no splitting, which in our tests made it typically 5% too low, and can hide most of a small one."], "caution": "Some of these results are doubtful; see the notes after them.", "structure": {"cell": {"a": 10.3, "b": 5.943, "c": 11.954, "beta": 106.57}, "sites": [["Ti", "4a", 0, 0.0774, 0], ["Ti", "4a", 0.078, 0.4162, 0.2339], ["Ti", "4a", 0.1705, 0.4135, 0.5032], ["Ti", "4a", 0.3281, 0.0878, 0.9998], ["S", "4a", 0.0397, 0.2444, 0.6262], ["S", "4a", 0.1233, 0.0873, 0.373], ["S", "4a", 0.2108, 0.2455, 0.1268], ["S", "4a", 0.2883, 0.4178, 0.873], ["S", "4a", 0.3728, 0.251, 0.6262], ["S", "4a", 0.4608, 0.081, 0.3779]], "relaxed_in": "r²SCAN", "starting_structure": "a guess, made by putting other elements into another crystal's structure, and relaxing or resizing it with learned potentials"}, "values": {"is_altermagnet": true, "largest_spin_moment_within_a_sphere_μB": 0.3, "wave_type": "d", "mean_splitting_in_the_top_1_eV_of_filled_states_eV": 0.028, "mean_splitting_in_the_bottom_1_eV_of_empty_states_eV": 0.03, "largest_splitting_in_those_filled_states_eV": 0.143, "largest_spin_polarisation_of_a_current_percent": null, "is_clearly_below_other_sorts_of_order": false, "best_other_order_less_best_altermagnet_meV_per_magnetic_atom": 1.7}, "ground_state": {"method": "r²SCAN", "program": "dft", "energy_above_hull_meV_per_atom": 0, "magnetic_order": "antiferromagnetic", "kind_of_order_is_decided_in_this_method": false}, "notes_on_the_results": {"notes": ["It is an altermagnet, of d-wave type. No translation or inversion takes one spin's atoms to the other's, but a glide reflection does. So the two spins' bands are split, with a sign that changes across two surfaces through Γ. Of the orders that were searched, the best that isn't an altermagnet lies within 4 meV per magnetic atom of it, which is too close to rank. An order that alternates from cell to cell is no altermagnet. For each of the 5 distinct ways to double the cell, the one that is most like this order was also run, with no atom moved from this order's own relaxed structure. The lowest of those, which alternates across the (001) planes, lies within 4 meV per magnetic atom of it, which is too close to rank. The energy that is given for the best other order counts the lowest of the doubled cells too.", "The splittings leave out spin–orbit coupling, and are between each band and the same band of the other spin at its k-point. The largest splitting found in the top 1 eV of the filled states is 0.14 eV, between −0.12 and +0.02 eV from the Fermi level, at a point near k = (0.38, 0.08, −0.46). Bands are paired in order of energy, which understates a splitting where they cross. By BoltzTraP2, at 300 K and with one relaxation time for both spins, a current is polarised by 3% at most, which is less than the k-mesh resolves. Here k is in the reciprocal axes of the conventional cell.", "The remaining notes are on the crystal's structure and ground state.", "The magnetic order is undecided, since the lowest states are too close to rank with confidence. DFT often gives a metal weak moments that the real one lacks, so this one's may not be real."]}, "run_times": {"this_property": ["BoltzTraP2, band interpolation and Boltzmann transport for one spin (20 atoms, 8 bands, 290 irreducible k-points): 4 s on 16 vCPUs (AMD EPYC).", "r²SCAN single point, 8 runs (spin-polarised): from 68 s (20 atoms, 192 k-points) to 4.0 min (40 atoms, 96 k-points) on 16 vCPUs (AMD EPYC), summing to 19 min.", "Together these used 5.1 vCPU-hours."]}}